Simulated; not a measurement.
{"formula": "Rb2ThMo3O12", "space_group": "C2/c", "property": "band gap under pressure", "method": {"name": "r²SCAN, from cells of slightly less and more volume with the shape and atoms relaxed, at 0 K", "program": "dft", "known_error": "In our tests of r²SCAN on nine mostly stiff crystals without moments, the gap's dE/d ln V was on average 1.0 eV from the measured one and its dE/dP 7 meV per GPa, though a soft crystal's error per GPa can be many times that."}, "notes": ["The slopes leave out spin–orbit coupling, which can change them.", "The remaining notes are on the crystal's structure and ground state.", "In a wide-gap oxide of Ti, V, Nb, Ta, Mo or W, the gap in r²SCAN is typically 0 to 15% below the measured edge of absorption, by our tests."], "structure": {"cell": {"a": 18.274, "b": 12.514, "c": 5.38, "beta": 104.75}, "sites": [["Rb", "8f", 0.1676, 0.122, 0.4299], ["Th", "4e", 0, 0.3754, 0.25], ["Mo", "4e", 0, 0.8476, 0.25], ["Mo", "8f", 0.1518, 0.3958, 0.8938], ["O", "8f", 0.0392, 0.2338, 0.5345], ["O", "8f", 0.0713, 0.4603, 0.6476], ["O", "8f", 0.0723, 0.072, 0.9211], ["O", "8f", 0.1056, 0.3203, 0.0951], ["O", "8f", 0.2017, 0.3071, 0.7581], ["O", "8f", 0.2148, 0.4777, 0.1068]], "relaxed_in": "r²SCAN", "starting_structure": "a measured one from the Crystallography Open Database"}, "values": {"gap_slope_with_pressure_meV_per_GPa": -31.9, "gap_slope_with_log_volume_eV": 1.05, "least_direct_gap_slope_with_log_volume_eV": 1.06, "hydrostatic_bulk_modulus_GPa": 33.1}, "ground_state": {"method": "r²SCAN", "program": "dft", "energy_above_hull_meV_per_atom": 0, "band_gap_eV": 4.0, "band_gap_with_spin_orbit_eV": 3.99, "magnetic_order": "none"}, "notes_on_the_results": {"notes": ["With 2% less and more volume (steps of 0.02 in ln V), and the shape and atoms relaxed, the pressure changes by +0.72 and −0.60 GPa, which is a bulk modulus of 33.1 GPa. Each 1% of volume changes a by 0.17%, b by 0.55% and c by 0.25%, and the angles too.", "The r²SCAN gap changes by −21 meV when squeezed and by +21 meV when stretched, so dE/d ln V is 1.05 eV and dE/dP is −31.9 meV per GPa.", "The gap stays direct, so the least direct gap has nearly the same slope."]}, "run_times": {"this_property": ["r²SCAN relaxation in a fixed cell, 9 runs (36 atoms, 60 k-points): from 24 s (4 steps) to 63 s (6 steps) on 16 vCPUs (AMD EPYC), summing to 6.4 min.", "r²SCAN single point with band energies, 3 runs (36 atoms, 16 k-points, bands at 41 k-points): 18 to 21 s each on 16 vCPUs (AMD EPYC), summing to 60 s.", "Together these used 2.0 vCPU-hours."]}}